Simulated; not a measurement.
{"formula": "Sr3Pt3Ga8", "space_group": "C2/m", "property": "Bader charges", "method": {"name": "r²SCAN, with Bader's analysis of the density", "program": "our DFT code", "known_error": "In our tests on over 100 crystals, our DFT code's and VASP's mean charges of an element differed by 0.01 e in the median, and by about 0.3 e at most, in perchlorates, where our DFT code's match a calculation with all the electrons."}, "notes": ["Sites are numbered by element in the order of the structure's list, and are given only where an element's atoms differ by 0.05 e or more.", "A Bader charge is not an oxidation state: in a salt it's usually smaller, and in an alloy it also counts how the atoms share the space.", "Our own script averages the atoms' charges, and gives any maximum of the density on a bond between two like atoms of a non-metal or metalloid to those atoms.", "Electrons between the atoms, as in an electride, count as an atom's unless the density has a maximum there.", "The values leave out spin–orbit coupling."], "structure": {"cell": {"a": 16.089, "b": 4.477, "c": 9.126, "beta": 123.04}, "sites": [["Sr", "2a", 0, 0, 0], ["Sr", "4i", 0.2899, 0, 0.3031], ["Pt", "2c", 0, 0, 0.5], ["Pt", "4i", 0.3459, 0, -0.0009], ["Ga", "4i", 0.1335, 0, 0.4205], ["Ga", "4i", 0.1499, 0, 0.861], ["Ga", "4i", 0.3466, 0, 0.7172], ["Ga", "4i", 0.493, 0, 0.3204]], "relaxed_in": "r²SCAN", "starting_structure": "a calculated one from the Alexandria database"}, "values": {"mean_charges_e": {"Sr": 1.33, "Pt": -1.4, "Ga": 0.03}, "charges_of_unlike_sites_e": {"Sr1": 1.38, "Sr2": 1.31, "Pt1": -1.37, "Pt2": -1.42, "Ga1": -0.25, "Ga2": 0.36, "Ga3": -0.3, "Ga4": 0.29}, "mean_basin_volumes_Å3": {"Sr": 17.3, "Pt": 26.2, "Ga": 18.1}}, "ground_state": {"method": "r²SCAN", "program": "our DFT code", "energy_above_hull_meV_per_atom": 86, "magnetic_order": "none"}, "run_times": {"this_property": ["Our DFT code, r²SCAN single point with Bader charges (14 atoms, 324 k-points): 21 s on 16 vCPUs (AMD EPYC)."]}}